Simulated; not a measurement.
{"formula": "Ca2SiO4", "space_group": "P2_1/c", "property": "lattice thermal conductivity", "of": {"temperature_K": 600}, "method": {"name": "the phonons' Boltzmann equation with three-phonon, four-phonon and isotope scattering, and wave-like tunnelling between branches, on forces from r²SCAN", "program": "The DFT code, phono3py 4.13 and FourPhonon 1.3, with our own scripts for the force constants", "known_error": "In our test of r²SCAN near 300 K on 7 crystals with such strongly damped phonons, it was typically a factor of 1.4 from the measured value, and mostly too low."}, "notes": ["The conductivity is a mean over directions, for the perfect lattice as it is at 0 K, whether or not that survives to this temperature.", "The force constants were fitted to the forces in 70 randomly displaced supercells, with Born charges found by perturbation theory with r²SCAN.", "The strongest bonds set the cubic forces' share, which says little of a loosely held atom.", "The carriers' medians are weighted by the heat that each mode carries, and that of the free path needn't be the product of the other two. These medians follow whichever modes still carry the heat, so more scattering can raise them.", "Branches are counted from the lowest at each wavevector.", "The phonons' mesh has 245 wavevectors, and a listed mode's share of the heat is that of all its equivalent wavevectors together. The modes nearest Γ also stand for the longer waves that the mesh misses, so their shares, and those of the lowest frequencies, depend on the mesh. The four-phonon rates are sampled at random, so the lifetime and share of a mode that is scattered mostly that way can be far off.", "Tunnelling between branches is in the conductivity, and is left out of the shares of the heat and of the medians. Tunnelling isn't calculated again for any figure in grains, with one isotope or without four-phonon scattering.", "The grains' walls are taken to scatter every phonon.", "Wavevectors q are in the reciprocal axes of the conventional cell.", "The remaining notes are on the crystal's structure and ground state.", "A real form can lie above another if it is made at high pressure or temperature. DFT can also misrank two forms, as r²SCAN puts rutile above anatase, and hcp Co above bcc.", "The gap in r²SCAN is typically 20 to 30% too narrow, by our tests."], "caution": "Some of these results are doubtful; see the notes after them.", "values": {"conductivity_W_per_m_K": 1.9, "conductivity_by_axis_W_per_m_K": {"a": 1.8, "b": 2.2, "c": 1.7}, "isotopically_pure_conductivity_W_per_m_K": 1.9, "conductivity_in_100_nm_grains_W_per_m_K": 1.8, "lattice_thermal_diffusivity_mm2_per_s": 0.62, "isochoric_heat_capacity_MJ_per_m3_K": 3.05, "heat_carriers": {"median_free_path_nm": 5.1, "median_speed_km_per_s": 3.6, "median_lifetime_ps": 1.2, "percent_of_heat_capacity_that_carries_half_the_heat": 0.7}, "frequency_below_which_heat_is_carried_cm-1": {"50%": 84, "90%": 411}, "percent_of_heat_by_frequency_cm-1": {"0 to 100": 61, "100 to 200": 17, "200 to 300": 8, "300 to 400": 4, "400 to 500": 2, "500 to 600": 2, "600 to 700": 0, "700 to 800": 0, "800 to 900": 1, "900 to 1000": 5, "over 1000": 1}, "percent_of_heat_by_branch": {"1": 18, "2": 23, "3": 21, "4": 3, "5": 4, "6": 1, "7 to 84": 30}, "modes_that_carry_the_most_heat": [{"branch": 3, "at": "q = (0, 0, 1/5)", "equivalent_wavevectors": 2, "frequency_cm-1": 54, "speed_km_per_s": 7.3, "lifetime_ps": 4.6, "percent_of_heat": 3.9}, {"branch": 3, "at": "q = (1/7, 0, 0)", "equivalent_wavevectors": 2, "frequency_cm-1": 70, "speed_km_per_s": 6.5, "lifetime_ps": 3.7, "percent_of_heat": 3.0}, {"branch": 3, "at": "q = (0, 1/7, 1/5)", "equivalent_wavevectors": 4, "frequency_cm-1": 75, "speed_km_per_s": 7.1, "lifetime_ps": 2.1, "percent_of_heat": 3.0}, {"branch": 3, "at": "q = (0, 1/7, 0)", "equivalent_wavevectors": 2, "frequency_cm-1": 57, "speed_km_per_s": 7.9, "lifetime_ps": 2.5, "percent_of_heat": 2.5}, {"branch": 3, "at": "q = (1/7, 1/7, 0)", "equivalent_wavevectors": 4, "frequency_cm-1": 85, "speed_km_per_s": 6.5, "lifetime_ps": 1.9, "percent_of_heat": 2.5}, {"branch": 2, "at": "q = (0, 1/7, 0)", "equivalent_wavevectors": 2, "frequency_cm-1": 31, "speed_km_per_s": 4.3, "lifetime_ps": 7.8, "percent_of_heat": 2.3}, {"branch": 2, "at": "q = (1/7, 0, −1/5)", "equivalent_wavevectors": 2, "frequency_cm-1": 40, "speed_km_per_s": 4.3, "lifetime_ps": 5.8, "percent_of_heat": 2.1}, {"branch": 2, "at": "q = (1/7, 1/7, 0)", "equivalent_wavevectors": 4, "frequency_cm-1": 55, "speed_km_per_s": 4.4, "lifetime_ps": 3.1, "percent_of_heat": 1.9}], "heat_capacity_weighted_anharmonic_linewidth_percent_of_frequency": 6.1, "cubic_forces_at_classical_thermal_displacements_percent_of_harmonic": 21, "four_phonon_percent_of_heat_carrying_phonons_scattering": 21, "tunnelling_percent_of_conductivity": 46}, "structure": {"cell": {"a": 5.505, "b": 6.738, "c": 10.387, "beta": 117.03}, "sites": [["Ca", "4e", 0.017, 0.0023, 0.2985], ["Ca", "4e", 0.2952, 0.6562, 0.5688], ["Si", "4e", 0.3494, 0.2184, 0.5817], ["O", "4e", 0.1499, 0.1679, 0.1375], ["O", "4e", 0.2752, 0.1704, 0.9271], ["O", "4e", 0.2755, 0.5138, 0.0583], ["O", "4e", 0.3287, 0.7501, 0.3066]], "relaxed_in": "r²SCAN", "starting_structure": "a measured one from the Crystallography Open Database"}, "ground_state": {"method": "r²SCAN", "program": "dft", "energy_above_hull_meV_per_atom": 14, "magnetic_order": "none"}, "notes_on_the_results": {"notes": ["The conductivity would be 20% higher without four-phonon scattering, and unchanged in the relaxation-time approximation.", "Our own correction for the longest sound waves, which phono3py's mesh samples poorly, gives 8% of the conductivity.", "At 600 K its phonons are strongly damped. Heat then also shifts their frequencies, which is left out, and can change the value by a third or more.", "A separate calculation of its harmonic spectrum, by frozen waves, found no imaginary mode at its own wavevectors.", "The remaining notes are on the crystal's structure and ground state.", "The crystal lies 14 meV per atom above another structure of this formula, a measured one (COD 9014595) in space group Pnma."]}, "run_times": {"this_property": ["Drawing of randomly displaced supercells: 5 s on 4 vCPUs (Intel Xeon).", "r²SCAN single point, 74 runs: from 8 s (84 atoms, 4 k-points) to 26 s (140 atoms, 4 k-points) on 16 vCPUs, summing to 17 min.", "r²SCAN DFPT permittivity and Born charges with their ground state (28 atoms, 30 k-points, 30-point k-mesh for the density and further k-points of its own for the field's response): 10 s on 16 vCPUs (AMD EPYC).", "phono3py and FourPhonon, phonon Boltzmann transport with three-phonon scattering and randomly sampled four-phonon processes, after a fit of force constants to given forces (28 atoms, 245 three-phonon q-points): 7.6 min on 16 vCPUs (AMD EPYC).", "Together these used 6.7 vCPU-hours."]}}